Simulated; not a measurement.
{"formula": "Ca2Cu4ZnGa3", "space_group": "P-4m2", "property": "electric field gradients and quadrupole couplings", "method": {"name": "r²SCAN", "program": "dft", "known_error": "In our tests on 74 crystals, 83 quadrupole couplings of various elements lay typically 10% from the measured ones, and within 25% four times in five, though small ones can be far off."}, "notes": ["The gradients are for atoms at rest. Vzz is the tensor's principal value of largest size. A coupling is the size of eQVzz/h, for the isotope's tabulated quadrupole moment Q (Stone, IAEA, INDC(NDS)-0833, 2021). A site's number counts its element's sites in the structure's order."], "caution": "Some of these results are doubtful; see the notes after them.", "values": {"sites": {"Ca": {"Vzz_1e21_V_per_m2": 0.49, "asymmetry": 0.22, "isotope": "43Ca", "quadrupole_coupling_size_MHz": 0.48, "highest_NQR_line_MHz": 0.102}, "Cu1": {"Vzz_1e21_V_per_m2": 1.48, "asymmetry": 0.0, "Vzz_axis": "along c", "isotope": "63Cu", "quadrupole_coupling_size_MHz": 7.86, "highest_NQR_line_MHz": 3.93}, "Cu2": {"Vzz_1e21_V_per_m2": 1.74, "asymmetry": 0.0, "Vzz_axis": "along c", "isotope": "63Cu", "quadrupole_coupling_size_MHz": 9.27, "highest_NQR_line_MHz": 4.63}, "Cu3": {"Vzz_1e21_V_per_m2": 1.34, "asymmetry": 0.69, "Vzz_axis": "at right angles to c", "isotope": "63Cu", "quadrupole_coupling_size_MHz": 7.14, "highest_NQR_line_MHz": 3.84}, "Zn": {"Vzz_1e21_V_per_m2": 2.14, "asymmetry": 0.0, "isotope": "67Zn", "quadrupole_coupling_size_MHz": 6.31, "highest_NQR_line_MHz": 1.89}, "Ga1": {"Vzz_1e21_V_per_m2": -1.65, "asymmetry": 0.0, "isotope": "69Ga", "quadrupole_coupling_size_MHz": 6.81, "highest_NQR_line_MHz": 3.41}, "Ga2": {"Vzz_1e21_V_per_m2": null}}}, "structure": {"cell": {"a": 4.206, "c": 9.851}, "sites": [["Ca", "2g", 0, 0.5, 0.2469], ["Cu", "1a", 0, 0, 0], ["Cu", "1b", 0.5, 0.5, 0], ["Cu", "2g", 0, 0.5, 0.6299], ["Zn", "1c", 0.5, 0.5, 0.5], ["Ga", "1d", 0, 0, 0.5], ["Ga", "2g", 0, 0.5, 0.8757]], "relaxed_in": "r²SCAN", "starting_structure": "a calculated one from the Alexandria database"}, "ground_state": {"method": "r²SCAN", "program": "dft", "energy_above_hull_meV_per_atom": 35, "magnetic_order": "none"}, "notes_on_the_results": {"notes": ["In 10²¹ V/m², Vzz comes out as +0.72 (asymmetry 0.18) at Ga2. That isn't given as a value, since it changes much with the k-points.", "At Cu3, a coarser mesh of k-points changes the gradient by 9%.", "By Löwdin's projections, Cu1's d orbitals hold 9.71 electrons, and dxy + dx²−y² − (dxz + dyz)/2 − dz² is −0.01, with z along the axis of Vzz; Cu2's d orbitals hold 9.71 electrons, and dxy + dx²−y² − (dxz + dyz)/2 − dz² is −0.01, with z along the axis of Vzz; Cu3's d orbitals hold 9.74 electrons, and dxy + dx²−y² − (dxz + dyz)/2 − dz² is −0.03, with z along the axis of Vzz. These counts move charge from anions to cations, so they compare only between sites with like neighbours, and to about 0.03 electron. A positive imbalance makes Vzz more positive, but uneven p orbitals, which aren't counted, often outweigh it.", "At Ca, Zn and Ga1, a coarser mesh of k-points may change the gradient by up to a quarter, or by 0.04 × 10²¹ V/m² where it is small."]}, "run_times": {"this_property": ["r²SCAN single point with electric field gradients, 2 runs (10 atoms): 15 s (1,152 k-points) and 42 s (2,250 k-points) on 16 vCPUs (AMD EPYC).", "r²SCAN single point (10 atoms, 486 k-points): 63 s on 4 vCPUs (AMD EPYC).", "Together these used 19 vCPU-minutes."]}}